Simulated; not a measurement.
{"film": "phosphosilicate glass with one P to eight Si", "gas": "NO", "method": "Plane-wave PAW DFT in VASP 6.6.1, at Γ, in fixed periodic cells with one neutral molecule or atom of the gas. The learned potential PET-MAD-S 1.6, with D3, proposed the sites and paths, and chose the optimiser's steps. It knows no spin, so it was shown N₂ in place of NO. The search can therefore miss places where NO takes an electron from the film or reacts with it. Any structure here was then relaxed on r²SCAN+rVV10's own forces, with a cutoff of 400 eV and VASP's standard PAW datasets for most non-metals. Those settings also gave the vibrations, and leave multiple bonds such as N₂'s about 1% too long. Energies are single points at those structures, with more accurate datasets and a cutoff of 600 eV, in r²SCAN+rVV10, rev-vdW-DF2, PBE0-D3(BJ) and r²SCAN. The last lacks long-range dispersion, and any of them may prefer another site or path than the first's. NO is held in its doublet, and DFT tried it both ways round at each proposed place. Energies have no zero-point or thermal term, unless they say so.", "cells": "The film is modelled by 5 periodic cells, with no surface, which were chosen from 12 for a low energy and a wide gap. Each was built from chosen groups, with no dangling bond, by Wooten, Winer and Weaire's bond switching on our own rough springs, at a chosen 2.2 g/cm³, so its chemistry is assumed, and a deposited film has more defects. The learned potential PET-MAD-S 1.6 then relaxed each, with or without a brief anneal, and kept whichever of 50 or more local disturbances lowered it, and r²SCAN+rVV10 relaxed it to zero stress. This case tried 5 of them, with their atoms relaxed again in VASP.", "check_against_measurements": "This case has no verdict of its own. r²SCAN+rVV10's medians, with zero-point energy, were compared with measurements by marks that were set beforehand. For He, Ne, H₂, O₂, Ar and N₂ in plain, melt-quenched amorphous SiO₂ they're 0.07 eV from silica glass's heats of solution on average, and five bind too strongly. That passes the mark of 0.1 eV, but is 64% of their mean size, so it shows little more than that they're small. SiO₂ of ordinary density that was built by bond switching does the same.", "known_errors": "These are in r²SCAN+rVV10, with percentages of the values' mean size. A case's cells scatter by 0.12 eV (33%) on average, as a standard deviation, so a median of five is itself rough. In cells of 22 films, nearly all of light elements, eight k-points, relaxing at the final settings, or single points in a second code (our DFT code) each moved the value by at most 0.006 eV (under 2%) on average, as did eight copies of the cell with one molecule, in the learned potential. A harder search from another seed found a site more than 0.05 eV lower in 1 of 30 cells, by 0.38 eV (57% of that one).", "film_alone": {"atoms_in_a_cell": {"Si": 32, "P": 4, "O": 74}, "density_g_per_cm3": 2.31, "median_gap_at_Γ_eV": {"r²SCAN+rVV10": 5.77, "rev-vdW-DF2": 5.05, "PBE0-D3(BJ)": 7.79, "r²SCAN": 5.9}}, "definitions": "A cell's energy of solution is that of moving one molecule or atom from the vacuum to the lowest site found in that cell, and is negative where it binds. The gas has to stay whole, with no new covalent bond, though it may bind to a metal's ion, and H₂O, NH₃, HF and H₂ to any cation. The potential relaxed it from dozens of starts in each cell, and r²SCAN+rVV10 from the lowest few of those. A real film also has rare sites that cells so small lack, which could hold the first of a gas more tightly. The gas's vibrations are harmonic, with the film held. One whose force constant is negative or under 0.05 eV/Å² is listed as soft, and is raised to that wherever it's used. The film's strain energy is that of its atoms as they stand, with the gas taken away, minus the relaxed film's. Two of the film's atoms count as bonded up to 0.33 Å beyond their covalent radii's sum, but not a metal to a metal, Si or Ge, nor two cations that only share an edge. A bond is listed as broken or made only if their distance also changes by more than 0.5 Å.", "cells_with_a_value": 5, "free_gas_in_r²SCAN+rVV10": {"bonds_Å": [1.165], "wavenumbers_per_cm": [1990]}, "median_energy_of_solution_eV": {"r²SCAN+rVV10": -0.35, "rev-vdW-DF2": -0.26, "PBE0-D3(BJ)": -0.23, "r²SCAN": -0.1}, "methods_with_dispersion_agree": {"on_the_sign": true, "spread_eV": 0.12, "as_a_percent_of_r²SCAN+rVV10's": 34}, "r²SCAN+rVV10's_median_with_the_gas's_zero-point_energy_eV": -0.32, "by_cell": {"cell 1": {"energy_above_the_free_gas_eV": {"r²SCAN+rVV10": -0.35, "rev-vdW-DF2": -0.25, "PBE0-D3(BJ)": -0.23, "r²SCAN": -0.09}, "r²SCAN+rVV10": {"zero-point_energy_above_the_free_gas's_eV": 0.04, "gas's_wavenumbers_per_cm": [60, 100, 110, 130, 210, 1970], "gas's_bonds_Å": [1.167], "nearest_contacts_Å": "N···O 2.70, N···O 2.81, O···O 2.87, O···O 3.02, O···O 3.05, O···O 3.14", "gas's_Bader_charge": -0.03, "gas's_share_of_its_free_spin": 0.97, "from_its_centre_to_the_untouched_film's_nearest_atom_Å": 2.89, "film's_largest_move_Å": "O 0.09", "film's_strain_energy_eV": 0.02, "film's_bonds_changed": "none", "gas's_atoms_from_its_centre_Å": "N -0.60 0.14 -0.11; O 0.52 -0.12 0.10", "film's_atoms_within_4_Å_of_that_centre": "O -2.07 -0.85 1.92; O 0.32 -1.17 2.75; O 1.23 -0.01 -2.84; O -1.04 1.42 -2.57; O 1.02 2.89 -0.61; O 0.59 -2.33 -2.02; O 0.90 2.46 2.03; Si 0.36 3.37 0.80; O -1.25 3.18 0.81; Si 1.84 -1.50 -2.61; O -1.69 -2.97 -0.95; Si -0.14 -3.44 -1.15; Si 0.33 1.17 -3.44; Si -1.22 -1.18 3.25; O 3.62 -0.46 0.65; O 0.59 -3.68 0.26; O -3.25 1.42 1.33; O 3.10 -1.48 -1.61; Si -3.50 -0.14 1.69; Si -2.76 2.71 0.52; O -2.98 2.40 -1.04"}}, "cell 2": {"energy_above_the_free_gas_eV": {"r²SCAN+rVV10": -0.34, "rev-vdW-DF2": -0.31, "PBE0-D3(BJ)": -0.3, "r²SCAN": -0.13}, "r²SCAN+rVV10": {"zero-point_energy_above_the_free_gas's_eV": 0.02, "gas's_wavenumbers_per_cm": [50, 60, 60, 80, 90, 1990], "gas's_bonds_Å": [1.165], "nearest_contacts_Å": "O···O 3.08, N···O 3.20, O···O 3.21, N···O 3.21, O···O 3.30, O···O 3.30", "gas's_Bader_charge": 0.0, "gas's_share_of_its_free_spin": 0.99, "from_its_centre_to_the_untouched_film's_nearest_atom_Å": 3.29, "film's_largest_move_Å": "O 0.04", "film's_strain_energy_eV": 0.0, "film's_bonds_changed": "none", "gas's_atoms_from_its_centre_Å": "N 0.03 -0.07 -0.62; O -0.03 0.06 0.54", "film's_atoms_within_4_Å_of_that_centre": "O -2.96 1.44 -0.07; O 2.32 1.50 1.90; O 3.08 0.23 -1.56; O -1.91 -2.56 1.33; O 2.89 -1.96 0.03; O 0.39 -2.38 2.58; O -1.62 -2.89 -1.29; O 0.21 -2.14 -3.06; O 1.00 -0.10 3.67; O -1.84 2.66 -2.17; Si 3.41 -1.34 -1.37; Si -1.20 -2.56 2.79; Si -3.12 1.85 -1.64"}}, "cell 3": {"energy_above_the_free_gas_eV": {"r²SCAN+rVV10": -0.4, "rev-vdW-DF2": -0.37, "PBE0-D3(BJ)": -0.33, "r²SCAN": -0.16}, "r²SCAN+rVV10": {"zero-point_energy_above_the_free_gas's_eV": 0.02, "gas's_wavenumbers_per_cm": [30, 40, 80, 90, 110, 1990], "gas's_bonds_Å": [1.165], "nearest_contacts_Å": "O···O 3.08, N···O 3.08, N···O 3.20, O···O 3.29, N···O 3.43, N···O 3.45", "gas's_Bader_charge": 0.0, "gas's_share_of_its_free_spin": 0.99, "from_its_centre_to_the_untouched_film's_nearest_atom_Å": 3.12, "film's_largest_move_Å": "O 0.04", "film's_strain_energy_eV": 0.0, "film's_bonds_changed": "none", "gas's_atoms_from_its_centre_Å": "N 0.56 0.22 -0.17; O -0.49 -0.19 0.15", "film's_atoms_within_4_Å_of_that_centre": "O -0.74 3.00 -0.45; O -1.05 -2.98 -1.03; O 1.00 2.08 2.40; O 0.31 -3.27 0.99; O -1.18 1.80 -2.67; O 1.46 -0.34 3.12; O 1.36 -3.10 -1.19; O -0.22 -0.54 -3.61; Si 2.18 1.08 2.87; P 0.18 -3.79 -0.48; O -1.21 -0.31 3.64; O -2.94 2.31 1.01; O 3.03 -1.35 -1.99; Si -0.69 3.23 -2.05; O -3.95 0.00 0.05; O 3.38 1.11 1.77; Si -1.84 3.47 0.67"}}, "cell 4": {"energy_above_the_free_gas_eV": {"r²SCAN+rVV10": -0.36, "rev-vdW-DF2": -0.24, "PBE0-D3(BJ)": -0.23, "r²SCAN": -0.1}, "r²SCAN+rVV10": {"zero-point_energy_above_the_free_gas's_eV": 0.04, "gas's_wavenumbers_per_cm": [60, 90, 120, 130, 190, 1980], "gas's_bonds_Å": [1.165], "nearest_contacts_Å": "N···O 2.63, O···O 2.99, O···O 3.06, O···O 3.11, N···O 3.13, O···O 3.13", "gas's_Bader_charge": -0.02, "gas's_share_of_its_free_spin": 0.97, "from_its_centre_to_the_untouched_film's_nearest_atom_Å": 2.73, "film's_largest_move_Å": "O 0.10", "film's_strain_energy_eV": 0.02, "film's_bonds_changed": "none", "gas's_atoms_from_its_centre_Å": "N 0.01 0.37 -0.50; O -0.01 -0.33 0.44", "film's_atoms_within_4_Å_of_that_centre": "O -2.15 1.79 0.00; O 0.77 -2.34 -1.63; O 3.00 0.25 0.31; O -0.05 2.52 1.95; O -3.12 -0.59 0.21; O 1.89 0.97 2.57; O 2.50 -0.47 -2.19; P 0.52 1.66 2.97; O -0.40 0.50 3.43; O 0.96 -3.25 0.87; Si 0.29 -3.47 -0.61; O -1.31 -3.29 -0.45; Si -3.53 0.96 0.02; Si 3.10 1.30 1.51; Si 1.84 -1.85 -2.72; Si -1.97 3.05 -1.02; Si 3.63 -0.23 -1.08; O 0.44 -1.99 3.28; O -0.80 0.27 -3.85; O -1.87 2.46 -2.53"}}, "cell 5": {"energy_above_the_free_gas_eV": {"r²SCAN+rVV10": -0.33, "rev-vdW-DF2": -0.26, "PBE0-D3(BJ)": -0.23, "r²SCAN": -0.09}, "r²SCAN+rVV10": {"zero-point_energy_above_the_free_gas's_eV": 0.03, "gas's_wavenumbers_per_cm": [50, 60, 80, 140, 200, 1970], "gas's_bonds_Å": [1.167], "nearest_contacts_Å": "N···O 2.64, N···O 2.75, O···O 2.96, O···O 3.04, N···O 3.07, O···O 3.17", "gas's_Bader_charge": -0.02, "gas's_share_of_its_free_spin": 0.97, "from_its_centre_to_the_untouched_film's_nearest_atom_Å": 2.77, "film's_largest_move_Å": "O 0.20", "film's_strain_energy_eV": 0.01, "film's_bonds_changed": "none", "gas's_atoms_from_its_centre_Å": "N -0.21 0.55 -0.20; O 0.18 -0.48 0.18", "film's_atoms_within_4_Å_of_that_centre": "O -0.24 0.21 -2.81; O -1.20 1.36 2.23; O 2.47 1.56 0.91; O -0.75 -2.22 -2.03; O 1.67 -0.16 2.80; O -0.63 -1.11 3.25; Si -0.51 -1.30 -3.33; Si -1.66 0.13 3.22; O 1.01 -3.47 -0.46; Si 2.85 0.79 2.27; Si -0.43 -3.57 -1.22; O 1.39 3.59 -0.40; Si 2.76 2.75 -0.15; O -3.38 -1.92 -0.34; Si 0.93 -1.37 3.54; Si 0.56 1.35 -3.63; O 0.49 2.73 -2.82; O -2.83 2.42 -1.37"}}}, "run_times": ["r²SCAN+rVV10 relaxation and vibrations of the free gas, in VASP (2 atoms): 623 s on 16 vCPUs (Intel Xeon).", "single points in r²SCAN+rVV10, then rev-vdW-DF2, then r²SCAN, then PBE0-D3(BJ), in VASP, 16 runs (2 to 112 atoms): 379 to 3,688 s each on 16 vCPUs (AMD EPYC, Intel Xeon).", "r²SCAN+rVV10 relaxation of the film alone, in VASP, 10 runs (110 atoms): 235 to 1,952 s each on 16 vCPUs (AMD EPYC, Intel Xeon).", "the search for sites and paths with the learned potential PET-MAD-S 1.6, 5 runs (112 atoms): 3,282 to 6,702 s each on 16 vCPUs (AMD EPYC, Intel Xeon).", "r²SCAN+rVV10 relaxation of the gas at a site, in VASP, 34 runs (112 atoms): 284 to 2,157 s each on 16 vCPUs (AMD EPYC, Intel Xeon).", "r²SCAN+rVV10 search for the saddle at a top, in VASP, 43 runs (112 atoms): 816 to 4,373 s each on 16 vCPUs (AMD EPYC, Intel Xeon).", "r²SCAN+rVV10 relaxations from both sides of the highest top, in VASP, 5 runs (112 atoms): 1,984 to 4,586 s each on 16 vCPUs (AMD EPYC).", "single points in r²SCAN+rVV10, in VASP, 10 runs (110 atoms): 180 to 421 s each on 16 vCPUs (AMD EPYC, Intel Xeon).", "r²SCAN+rVV10 vibrations of the gas in the held film, in VASP, 10 runs (112 atoms): 1,587 to 5,192 s each on 16 vCPUs (AMD EPYC, Intel Xeon)."]}